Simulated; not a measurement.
{"material": "amorphous Hf₉₄Mg₆ oxide", "family": "amorphous high-κ oxides", "design": {"base": "Hf", "second": "Mg", "second_percent": 6, "third": null, "third_percent": 0, "fourth": null, "fourth_percent": 0, "nitrogen": 0}, "nominal_atomic_percent": {"Hf": 31.97, "Mg": 2.04, "O": 65.99}, "method": "One cell of this glass, which learned potentials quenched from the melt and DFT then relaxed. One cell's values scatter about the glass's. Springs kept the hot anions from pairing. So fast a quench leaves more disorder than a real glass has, and the composition may really crystallise or unmix. VASP then calculated the cells in r²SCAN+rVV10 at one k-point, without spin. A cell counts as relaxed if no force is over 0.15 eV/Å. A learned potential proposes how the ions follow a strain or a field, and directions in which it slides are pinned. That can leave one cell's modulus a fifth too high. The moduli are Voigt's averages, an upper bound. Neighbours are counted within 1.32 times the cation's usual distance to its three nearest anions, and their means are over the cations. The mean bond length averages each kind of bond's median. The formation energy is from the elements' crystals and molecules, whose runs had their own cutoff and k-meshes, with no correction. The electrons' responses are plain r²SCAN's. The spectrum is of independent electrons on a finer mesh, with the empty bands raised by HSE06's shift. Tauc's line is fitted where α is 30,000 to 200,000 per cm, and no gap is given where it ends well below the cells' lowest transitions. The index is at 633 nm, from ε∞ in a finite field, with that spectrum's dispersion.", "check_against_measurements": {"summary": "Against measurements on dense films and bulk glasses of oxides and oxynitrides, this method's mean error, and its root-mean-square error in a change, were: density 1% low and 5% (45 cases); Young's modulus 18% low and 21% (29 cases); index 1% high and 3% (34 cases); dielectric constant κ 3% low and 37% (76 cases); Tauc gap 13% low and 23% (31 cases, and 1 with no value). Over amorphous materials of all sorts, they were 1% high and 2% for 50 bond lengths, and 1% high and 13% for 53 coordination numbers. No formation energy or thermal conductivity was compared.", "properties": {"density": {"bar": "met", "least_change_taken_as_resolved": "12%"}, "Young's modulus": {"bar": "missed, with an error in a change of 21% (23% among films), against a bar of 11% and 64% for predicting no change", "least_change_taken_as_resolved": "26%"}, "refractive index": {"bar": "missed, with an error in a change of 4.1% among films, against a bar of 3.5% and 19% for predicting no change", "least_change_taken_as_resolved": "7%"}, "dielectric constant κ": {"bar": "missed, with an error in a change of 37% (45% among films), against a bar of 15% and 90% for predicting no change", "least_change_taken_as_resolved": "57%"}, "Tauc gap": {"bar": "missed, with an error in a change of 23%, against a bar of 9% and 39% for predicting no change", "least_change_taken_as_resolved": "26%"}, "mean bond length": {"bar": "missed, with an error in a change of 2.7% among films, against a bar of 2% and 22% for predicting no change", "least_change_taken_as_resolved": "4%"}, "mean coordination number": {"bar": "missed, with an error in a change of 13% (15% among films), against a bar of 10% and 69% for predicting no change", "least_change_taken_as_resolved": "17%"}}}, "atoms_in_the_cell": {"Hf": 32, "Mg": 2, "O": 66}, "density_g_per_cm3": 9.331, "youngs_modulus_gpa": 176.294, "mean_coordination": 6.353, "mean_bond_length_angstrom": 2.1, "formation_energy_ev_per_atom": -3.718, "bulk_modulus_gpa": 145.746, "shear_modulus_gpa": 67.889, "failures": [], "structure_from_the_learned_potential": {"cubic_cell_side_angstrom": 10.699, "positions_angstrom": {"Hf": [[2.016, 6.349, 8.571], [10.3, 3.448, 9.845], [9.586, 9.022, 0.725], [1.414, 0.837, 0.034], [8.859, 6.804, 8.795], [6.299, 0.05, 4.048], [7.284, 1.817, 1.563], [6.968, 3.346, 4.41], [4.593, 4.642, 7.065], [4.588, 7.298, 4.181], [6.521, 9.177, 6.995], [4.62, 9.534, 1.362], [1.749, 9.771, 3.035], [2.207, 6.721, 1.136], [0.27, 9.343, 8.029], [2.25, 4.639, 3.778], [2.766, 3.847, 10.366], [5.246, 6.668, 9.753], [3.534, 9.275, 8.726], [8.442, 0.782, 9.662], [3.736, 1.947, 2.644], [7.65, 6.259, 5.801], [7.187, 3.977, 9.625], [1.636, 7.316, 5.499], [10.181, 6.551, 2.902], [4.71, 1.576, 9.415], [10.406, 4.458, 6.134], [8.518, 1.355, 6.694], [7.318, 6.897, 1.637], [0.949, 1.681, 4.799], [3.873, 0.968, 5.909], [9.636, 9.204, 4.942]], "Mg": [[5.117, 4.809, 1.865], [2.017, 2.805, 7.461]], "O": [[0.042, 8.282, 6.287], [6.42, 5.32, 0.326], [6.721, 5.783, 8.544], [5.963, 7.511, 5.721], [7.768, 1.43, 3.456], [9.509, 9.681, 9.428], [8.707, 5.609, 2.064], [4.303, 0.329, 7.837], [7.415, 0.065, 8.012], [9.031, 5.571, 7.119], [2.802, 0.423, 1.574], [3.371, 5.899, 5.374], [2.276, 8.316, 7.415], [4.16, 2.687, 0.667], [0.077, 7.47, 8.878], [8.059, 7.909, 7.245], [2.793, 4.367, 8.412], [8.395, 2.543, 8.364], [1.709, 10.158, 9.248], [1.083, 5.325, 2.22], [10.404, 1.365, 9.683], [6.554, 1.775, 10.234], [0.484, 5.753, 4.584], [8.851, 7.268, 4.588], [8.233, 7.595, 10.545], [3.072, 7.71, 9.989], [1.892, 1.056, 6.461], [3.856, 5.487, 0.325], [3.99, 3.87, 3.159], [8.629, 8.348, 2.354], [1.779, 2.639, 3.171], [2.765, 0.512, 4.126], [9.9, 2.415, 5.622], [2.712, 1.979, 9.339], [0.225, 3.558, 7.977], [8.599, 2.811, 0.288], [0.539, 8.222, 3.786], [5.618, 7.953, 0.64], [1.331, 5.401, 10.254], [3.905, 2.853, 6.527], [6.901, 1.954, 5.84], [8.263, 0.045, 0.825], [6.523, 3.451, 2.426], [2.884, 8.607, 1.778], [5.974, 6.296, 3.033], [5.438, 8.486, 8.552], [5.013, 1.67, 4.257], [0.434, 10.266, 1.305], [8.997, 4.986, 9.698], [9.915, 10.533, 6.721], [5.58, 0.614, 2.016], [5.243, 10.153, 5.689], [5.376, 3.496, 8.686], [0.075, 10.691, 4.031], [2.955, 8.546, 4.53], [4.41, 10.431, 10.269], [4.096, 6.315, 8.099], [1.126, 2.894, 0.418], [3.256, 6.328, 2.854], [5.441, 9.053, 3.217], [6.084, 4.736, 5.683], [7.783, 10.002, 5.282], [0.281, 7.558, 1.217], [8.525, 4.525, 4.836], [1.518, 3.586, 5.505], [1.096, 5.889, 6.929]]}}, "structure_relaxed_by_dft": {"cubic_cell_side_angstrom": 10.665, "positions_angstrom": {"Hf": [[1.97, 6.333, 8.555], [10.357, 3.547, 9.913], [9.566, 9.02, 0.726], [1.449, 0.841, 0.026], [8.821, 6.822, 8.772], [6.291, 0.08, 4.022], [7.3, 1.835, 1.546], [6.928, 3.336, 4.397], [4.456, 4.666, 6.955], [4.567, 7.305, 4.166], [6.47, 9.158, 6.977], [4.611, 9.53, 1.354], [1.737, 9.727, 3.025], [2.18, 6.691, 1.157], [0.304, 9.328, 7.977], [2.181, 4.582, 3.76], [2.854, 3.823, 10.287], [5.248, 6.629, 9.712], [3.526, 9.223, 8.713], [8.468, 0.823, 9.617], [3.726, 1.952, 2.606], [7.603, 6.218, 5.828], [7.2, 3.968, 9.54], [1.617, 7.271, 5.468], [10.124, 6.511, 2.899], [4.758, 1.564, 9.319], [10.358, 4.423, 6.152], [8.444, 1.298, 6.631], [7.268, 6.921, 1.634], [0.914, 1.642, 4.802], [3.847, 0.93, 5.874], [9.585, 9.142, 4.932]], "Mg": [[5.142, 4.766, 1.818], [1.988, 2.746, 7.463]], "O": [[0.046, 8.234, 6.266], [6.422, 5.317, 0.302], [6.758, 5.811, 8.489], [5.921, 7.476, 5.717], [7.77, 1.456, 3.454], [9.527, 9.685, 9.397], [8.63, 5.6, 2.06], [4.333, 0.264, 7.78], [7.38, 0.054, 8.009], [9.03, 5.583, 7.112], [2.841, 0.387, 1.562], [3.381, 5.832, 5.404], [2.271, 8.278, 7.382], [4.204, 2.643, 0.642], [0.09, 7.458, 8.857], [8.04, 7.921, 7.2], [2.753, 4.359, 8.338], [8.313, 2.528, 8.278], [1.727, 10.132, 9.214], [1.021, 5.26, 2.194], [10.416, 1.437, 9.694], [6.571, 1.793, 10.199], [0.454, 5.7, 4.574], [8.794, 7.224, 4.584], [8.202, 7.615, 10.527], [3.017, 7.671, 9.974], [1.865, 0.992, 6.46], [3.84, 5.478, 0.364], [3.932, 3.89, 3.074], [8.607, 8.344, 2.367], [1.75, 2.601, 3.174], [2.737, 0.508, 4.105], [9.845, 2.394, 5.621], [2.76, 1.951, 9.274], [0.213, 3.551, 8.007], [8.605, 2.844, 0.265], [0.531, 8.167, 3.778], [5.586, 7.937, 0.615], [1.303, 5.313, 10.219], [3.89, 2.792, 6.544], [6.815, 1.914, 5.796], [8.286, 0.082, 0.826], [6.499, 3.447, 2.422], [2.899, 8.56, 1.789], [5.882, 6.277, 2.989], [5.424, 8.429, 8.53], [4.971, 1.679, 4.221], [0.463, 10.24, 1.306], [8.998, 5.012, 9.66], [9.892, 10.497, 6.693], [5.604, 0.622, 2.004], [5.222, 10.1, 5.62], [5.306, 3.558, 8.714], [0.053, 10.626, 4.016], [2.946, 8.543, 4.548], [4.424, 10.403, 10.217], [4.067, 6.294, 8.098], [1.26, 2.875, 0.452], [3.099, 6.343, 2.953], [5.456, 9.015, 3.193], [6.042, 4.708, 5.67], [7.764, 10.021, 5.291], [0.275, 7.532, 1.216], [8.487, 4.506, 4.854], [1.505, 3.539, 5.519], [1.092, 5.862, 6.893]]}}, "run_times": ["melt and quench on the learned potential PET-MAD-S 1.6 (with VASP's single points, to correct its pressure), 6 runs (100 atoms): 6,695 to 9,202 s each on 4 vCPUs (AMD EPYC).", "r²SCAN+rVV10 relaxation in VASP, 6 runs (100 atoms): 271 to 795 s each on 16 vCPUs (AMD EPYC, Intel Xeon).", "r²SCAN response to a field in VASP, 4 runs (100 atoms): 1,094 to 3,861 s each on 16 vCPUs (AMD EPYC).", "r²SCAN+rVV10 force constants in VASP, 4 runs (100 atoms): 610 to 1,038 s each on 16 vCPUs (AMD EPYC).", "r²SCAN+rVV10 elastic constants in VASP, 6 runs (100 atoms): 793 to 1,322 s each on 16 vCPUs (AMD EPYC, Intel Xeon).", "HSE06 levels in VASP, 4 runs (100 atoms): 163 to 388 s each on 16 vCPUs (AMD EPYC, Intel Xeon).", "r²SCAN optical spectrum in VASP, 4 runs (100 atoms): 572 to 1,087 s each on 16 vCPUs (AMD EPYC)."]}